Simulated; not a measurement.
{"material": "amorphous Si₅₈N₄₂ at 2.717 g/cm³", "nominal_atomic_percent": {"N": 42.0, "Si": 58.0}, "how_its_cells_were_made": "Learned potentials (NEPs) cooled 6 melts of about 100 atoms (starting temperature 3400 to 3700 K) at 6 to 26 K/ps, at the stated density. Of several coolings of each, the amorphous one of lowest energy was annealed by the learned potential PET-MAD. The amorphous ones were 6 from NEP89. VASP, in r²SCAN+rVV10 without spin, then relaxed each glass's atoms at 0 K. Springs hindered gas molecules from forming while it was hot. The density is an input. So fast a quench leaves far more dangling bonds than a real film has, and the composition may really crystallise or unmix.", "cell": "Number 6 of 6. One cell's values scatter about the glass's.", "atoms_in_the_cell": {"N": 42, "Si": 58}, "structure": {"method": "A learned potential's quench, last relaxed in r²SCAN+rVV10 by our DFT code.", "cubic_cell_side_angstrom": 11.066, "positions_angstrom": {"N": [[2.81, 6.1, 9.89], [2.03, 3.44, 9.93], [3.84, 1.99, 7.84], [5.81, 7.68, 2.42], [5.38, 6.97, 9.24], [4.14, 8.26, 0.18], [1.81, 1.41, 2.12], [0.58, 6.54, 8.57], [0.36, 5.08, 6.24], [2.63, 4.56, 7.43], [2.28, 4.59, 1.62], [10.66, 2.82, 8.45], [5.44, 9.98, 9.57], [3.43, 7.68, 2.87], [2.93, 10.56, 6.79], [4.77, 9.51, 4.74], [3.22, 7.44, 7.48], [6.08, 0.05, 6.94], [7.11, 8.4, 0.04], [2.04, 9.15, 4.65], [3.27, 0.26, 10.9], [2.38, 9.26, 9.25], [3.29, 0.95, 4.45], [10.25, 0.63, 2.43], [1.26, 7.8, 0.07], [10.7, 4.58, 2.84], [4.62, 5.71, 0.78], [8.7, 10.85, 0.31], [0.81, 10.51, 0.33], [1.52, 6.22, 4.05], [5.55, 1.78, 10.39], [5.91, 8.66, 7.24], [0.08, 5.44, 0.03], [1.86, 3.5, 4.35], [1.39, 2.13, 6.57], [9.94, 8.27, 10.51], [4.74, 4.19, 9.37], [8.11, 9.85, 8.79], [6.45, 2.72, 7.7], [10.09, 0.33, 7.1], [1.48, 0.85, 8.92], [10.85, 1.86, 11.02]], "Si": [[0.81, 8.73, 5.91], [8.64, 0.0, 2.05], [8.27, 9.07, 5.23], [5.59, 8.41, 10.28], [0.39, 0.88, 1.24], [4.88, 7.95, 3.88], [5.46, 6.11, 5.35], [10.75, 1.95, 6.96], [9.27, 4.21, 3.86], [4.4, 7.26, 1.54], [1.62, 3.85, 6.12], [10.67, 0.88, 4.11], [5.18, 2.33, 1.0], [0.73, 2.28, 9.64], [9.33, 2.44, 5.26], [10.17, 10.33, 5.71], [2.24, 6.12, 8.14], [1.37, 4.71, 3.18], [7.95, 5.28, 1.16], [1.93, 10.73, 10.08], [2.43, 1.05, 7.47], [6.48, 10.0, 8.23], [3.34, 0.92, 1.44], [1.71, 4.8, 11.02], [4.08, 4.31, 1.73], [6.07, 9.71, 5.86], [5.04, 4.18, 3.89], [7.23, 3.76, 2.86], [9.13, 6.99, 5.95], [1.85, 7.85, 3.5], [8.47, 9.3, 10.44], [5.31, 10.88, 1.9], [8.67, 8.9, 2.98], [6.13, 3.08, 9.4], [3.24, 10.34, 5.07], [0.24, 6.52, 5.22], [8.11, 3.57, 10.52], [0.05, 6.97, 10.19], [9.34, 3.98, 8.57], [10.44, 5.78, 7.54], [10.23, 5.7, 1.56], [9.22, 1.26, 10.42], [7.32, 7.56, 1.6], [0.11, 8.99, 0.57], [9.58, 10.86, 8.66], [5.36, 1.65, 6.91], [3.34, 3.48, 8.65], [4.56, 5.71, 10.11], [2.7, 7.95, 10.35], [4.89, 1.87, 4.57], [1.81, 1.75, 3.89], [4.98, 0.17, 10.66], [6.77, 1.43, 2.81], [2.39, 9.03, 7.56], [7.69, 5.32, 5.4], [10.74, 7.97, 2.52], [5.01, 7.24, 7.51], [7.82, 3.43, 6.85]]}}, "density": {"method": "It's an input.", "g_per_cm3": 2.72}, "pressure": {"method": "The static pressure at that density, in r²SCAN+rVV10 by our DFT code.", "known_error": "It was within 1.5 GPa of VASP's in 19 films. It depends on the quench, and isn't a prediction of a deposited film's stress.", "gpa": -2.6}, "thermal_conductivity": {"method": "Calculated by the harmonic theory of Allen and Feldman, in r²SCAN+rVV10 without spin, by our plane-wave PAW DFT code. That relaxed the cell's atoms again at its volume, to 0.003 eV/Å, and found its force constants by perturbation theory, at 500 eV and the k-point (¼, ¼, ¼). They were interpolated to 4×4×4 wavevectors, with the long-ranged forces of the Born charges. A mode's diffusivity sums its couplings to the others by the heat flux, and we gave that sum's delta function a Gaussian's standard deviation of 1.5 meV, which is four spacings of the lower half of the modes. The modes have Bose–Einstein statistics, and the structure is frozen at every temperature. Anharmonicity, the long free paths of sound waves, any electrons' heat and a film's interfaces are left out.", "known_error": "It failed its check, and can read far too low. For 17 films of silicon nitride, silicon and carbon at room temperature, it gave a median 0.7 of the measured value, and 0.4 to 1.0 for eight in ten. It told them apart no better than one constant does. Hydrogenated silicon came out at a third of the measured value, and a bulk diamond-like carbon at under a tenth. Three carbon films read 0.8 to 1.5 at room temperature, and 0.4 to 0.9 at 100 K.", "cautions": ["Some of these results are doubtful; see the notes after them."], "at_300_k_w_per_m_k": 1.03, "along_x_y_and_z_at_300_k_w_per_m_k": [0.945, 1.06, 1.07], "by_temperature_w_per_m_k": {"100 K": 0.448, "150 K": 0.679, "200 K": 0.838, "250 K": 0.949, "300 K": 1.03, "400 K": 1.12, "500 K": 1.18, "600 K": 1.21}, "notes_on_the_results": {"cautions": ["In this cell, halving or doubling the Gaussian changes the value at 100 K by 18%."]}}, "dielectric_response": {"method": "Perturbation theory in r²SCAN+rVV10 by our DFT code, on a shifted 2×2×2 mesh, with the ions' part from the harmonic modes at Γ. One soft mode can dominate that part in a cell.", "known_error": "These weren't checked against measurements, and defect levels in a quenched cell's gap can inflate them. In 16 cells the electronic constant was a median 7% above that of a method in VASP, and the static one 11%.", "electronic_dielectric_constant": 9.07, "static_dielectric_constant": 13.6, "mean_born_charges_e": {"N": -2.99, "Si": 2.16}}, "run_times": ["r²SCAN+rVV10 relaxation, perturbation theory with a field and Allen–Feldman sums in our DFT code (100 atoms): 716 s on 16 vCPUs (AMD EPYC)."]}